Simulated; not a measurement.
{"formula": "CsIClF", "space_group": "R3m", "property": "band gap", "method": {"name": "HSE06, without phonons or spin–orbit coupling, but for the values that name the coupling", "program": "dft", "known_error": "In our tests on 150 semiconductors to which it gave 1 to 4 eV, HSE06 missed the measured gap by 0.3 eV on average, and was up to about 1 eV too narrow in ionic ones."}, "notes": ["HSE06's band edges were sought on its k-mesh, at points where the ground state's bands lie at or near their edges, and where its own levels pointed to a narrower gap. So a place that symmetry doesn't fix is usually taken from those bands, and is only rough.", "The change that spin–orbit coupling makes to the gap is from HSE06 made self-consistent with it.", "In our tests on 16 gaps under 4 eV, HSE06 with the coupling was 0.2 eV narrower than measured on average, and it can be 1 eV narrower in an ionic crystal.", "Coordinates of k are in the reciprocal axes of the conventional cell."], "structure": {"cell": {"a": 6.191, "c": 11.202}, "sites": [["Cs", "3a", 0, 0, 0], ["I", "3a", 0, 0, 0.4638], ["Cl", "3a", 0, 0, 0.69], ["F", "3a", 0, 0, 0.2762]], "relaxed_in": "r²SCAN+rVV10", "starting_structure": "a calculated one from the Open Quantum Materials Database"}, "values": {"band_gap_eV": 3.71, "gap_type": "indirect", "valence_top_at": "zone-boundary point k = (0, 0.5, 1)", "conduction_bottom_at": "near k = (0, 0, 0.6)", "least_direct_gap_eV": 3.91, "least_direct_gap_at": "zone-boundary point k = (0, 0, 1.5)", "band_gap_with_spin_orbit_eV": 3.54, "least_direct_gap_with_spin_orbit_eV": 3.66}, "ground_state": {"method": "r²SCAN+rVV10", "program": "dft", "energy_above_hull_meV_per_atom": 51, "band_gap_eV": 2.83, "band_gap_with_spin_orbit_eV": 2.68, "magnetic_order": "none"}, "run_times": {"this_property": ["HSE06 single point with band energies, 2 runs (4 atoms, bands at 2 k-points): 10 s (32 k-points) and 12 s (80 k-points) on 16 vCPUs (Intel Xeon).", "HSE06+SOC single point with band energies (4 atoms, 32 k-points, bands at 2 k-points): 80 s on 16 vCPUs (Intel Xeon).", "Together these used 27 vCPU-minutes."]}}